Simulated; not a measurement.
{"material": "amorphous SiO₂/largely crystalline HfO₂ with an oxide layer of 50% Bi and 50% Sc, at 3.6×10¹⁴ cations/cm²", "family": "thinner and thicker dipole layers between amorphous silica and largely crystalline hafnia", "design": {"dopant": "Sc", "codopant": "Bi", "share": 50, "cations": 4}, "added_cations_1e14_per_cm2": {"Bi": 1.81, "Sc": 1.81}, "method": "Learned potentials made this structure. NEP89 quenched the two films, and PET-MAD relaxed them, and then, with every mass set to 25 u, melted the middle of the stack at 5000 K, held it at 3200 K for 4.5 ps, cooled it to 1400 K in 9 ps and then to 100 K, and relaxed it. r²SCAN at 500 eV (PAW, Γ point, dipole correction) then relaxed it for up to 12 steps, towards 0.12 eV/Å. Atoms tagged 0 stayed where the potentials put them, and those tagged 2 moved as one body. The undoped stacks' and crystalline oxides' values were calculated beforehand in the DFT code, with the same PAW files. A threshold shift is the vacuum step of a blank, which is the same stack with a layer of HfO₂, less this stack's. The blank's layer has as many cations as this one. What HSE06 adds to the blank is taken from a blank with eight. No cell was tested for whether bonds still join the silica to the hafnia.", "check_against_measurements": "At this dose the method failed its check. With La, Al and Y, mean shifts from the blank were 0.165 V off, where predicting no shift gives 0.166, though the three came out in the measured order. From the stack with no layer, which wasn't the check's zero, they were 0.05 V off. The measured values were interpolated or scaled from other doses, and the other elements and quantities are unchecked at this one. No measured shift was compared for Bi. Measured with Sc alone, in other stacks: −0.05 V for a whole film of its oxide, with fixed charge taken out (Adachi et al., ECS Transactions 11(4), 157, 2007).", "limits": "There is no silicon channel, gate metal or fixed charge, and the layer was put at the interface by hand. The potentials have no explicit long-range electrostatics. PET-MAD's energies favour large dipoles more than r²SCAN's do, so it probably exaggerates differences between layers. The slab's free faces can set its gap. The melt's height is fixed by an assumed volume for each oxide, which the added thickness mostly repeats.", "note": "This is one small glass. Its step scatters from glass to glass by 0.6 to 1.2 V, depending on the layer, so only the mean of many is a prediction. A state's shares are as the DFT code divides it among the atoms, and another division would give other shares.", "zero_of_the_shifts": "The blank only adds HfO₂ to HfO₂, which should shift nothing, yet its vacuum step lies 0.21 ± 0.05 V from that of the stack with no layer, for an unknown cause. So the zero of these shifts is unsure by about that much, and those from the blank were mostly more negative than the measured ones.", "threshold_shift_of_all_cells_V": {"mean": -0.332, "standard_error": 0.062, "cells": 126, "mean_from_the_stack_with_no_layer": -0.119}, "r2SCAN": {"vacuum_step_hafnia_less_silica_eV": -0.573, "slab_gap_eV": 3.646, "highest_filled_state_shares": {"Si": 0.0, "O": 0.94, "Hf": 0.05, "Bi": 0.0, "Sc": 0.0}, "lowest_empty_state_shares": {"Si": 0.04, "O": 0.44, "Hf": 0.11, "Bi": 0.41, "Sc": 0.01}, "threshold_shift_V": -0.608, "largest_force_left_eV_per_angstrom": 0.097, "dopants": {"Bi": {"effective_coordination_number": 3.97, "oxygen_bond_angstrom": 2.245, "share_of_its_oxygens_on_Si": 0.33, "share_of_its_oxygens_on_Hf": 0.89}, "Sc": {"effective_coordination_number": 4.41, "oxygen_bond_angstrom": 2.053, "share_of_its_oxygens_on_Si": 0.7, "share_of_its_oxygens_on_Hf": 0.4}}, "Si_O_Si_bridges": 42, "oxygens_on_one_Si": 11, "O_O_bonds": 0}, "structure_from_the_learned_potentials": {"cell_angstrom": [10.5, 10.5, 28.0], "elements": "Si O O O O O O O O O Si Si O Si O O O O O Si O O Si Si Si O O Si O O O O O Si Si Si Si O O O Si O Si O O Si O Si O O O O O O O Si Si O O Si O Si Si O O Si O O O O O Si Hf Hf O Hf Hf O O O Hf O Hf O O O O O O O O O O O Hf Hf O O O O O O O O O O O Hf O O O Hf O Hf Hf O Hf O O Hf O Hf Hf O O Hf O O Hf O O Hf Hf O Hf O O O Hf O Hf O O Hf O Bi Sc Bi O O O O O Sc", "tags": "0100100000001111101000011001101000111101010101101010101100100110000111101112121222122222222111221122211212211212121112121222111221112121111212211111111111", "positions_angstrom": [[1.001, 0.464, 6.397], [0.738, 6.902, 18.442], [0.733, 9.462, 5.77], [10.414, 1.648, 6.055], [3.028, 4.295, 14.462], [9.079, 9.995, 8.734], [3.467, 5.588, 7.609], [7.79, 6.24, 5.409], [2.524, 7.428, 5.784], [0.857, 7.606, 7.722], [3.625, 1.691, 6.86], [9.263, 5.832, 5.991], [0.442, 4.594, 16.456], [0.265, 1.821, 11.439], [6.859, 1.976, 13.011], [7.983, 4.097, 12.342], [7.666, 6.65, 11.493], [1.061, 4.887, 7.958], [1.352, 6.23, 14.539], [0.24, 6.236, 8.351], [2.949, 3.075, 7.347], [9.174, 3.035, 8.088], [0.988, 7.881, 6.119], [8.491, 5.292, 11.393], [2.279, 3.989, 11.244], [4.939, 6.402, 5.46], [7.831, 2.153, 6.03], [2.856, 5.775, 14.976], [0.267, 6.479, 9.942], [4.55, 7.909, 7.541], [4.215, 10.106, 10.488], [6.599, 3.22, 8.088], [0.977, 0.293, 8.002], [2.572, 4.368, 8.221], [7.945, 2.471, 11.98], [0.069, 10.434, 9.27], [0.708, 6.442, 11.51], [7.229, 9.042, 10.594], [10.41, 6.859, 5.399], [5.51, 7.612, 12.438], [3.802, 6.824, 6.576], [7.626, 2.396, 10.354], [9.294, 2.764, 6.465], [8.341, 4.773, 9.846], [5.089, 1.95, 6.193], [6.48, 7.671, 11.14], [2.918, 4.026, 9.75], [7.906, 3.385, 9.065], [0.81, 3.339, 11.228], [3.947, 0.714, 8.094], [9.393, 1.82, 12.296], [9.305, 6.053, 7.616], [0.864, 9.397, 10.17], [6.349, 5.993, 7.57], [2.052, 5.536, 11.688], [5.518, 6.739, 13.871], [7.565, 9.588, 9.064], [6.233, 4.165, 5.634], [1.005, 7.829, 12.28], [6.339, 5.727, 5.964], [6.504, 0.295, 8.839], [4.911, 0.187, 9.235], [3.308, 2.866, 13.809], [2.498, 0.951, 5.949], [7.126, 8.416, 8.045], [6.422, 2.822, 6.501], [9.533, 4.225, 5.739], [9.906, 5.68, 12.164], [5.613, 7.177, 9.847], [3.27, 3.141, 12.202], [1.433, 0.881, 11.972], [5.906, 7.376, 8.276], [0.915, 8.155, 14.425], [8.133, 3.494, 17.454], [3.944, 6.849, 14.432], [8.871, 7.165, 22.172], [5.753, 1.547, 18.231], [1.867, 8.42, 20.588], [7.008, 9.979, 18.969], [1.871, 0.445, 20.783], [3.62, 9.832, 21.072], [5.37, 8.42, 20.59], [9.769, 5.16, 14.969], [0.123, 6.016, 22.596], [3.62, 3.209, 22.543], [8.87, 5.693, 20.786], [0.12, 8.455, 22.545], [5.368, 3.169, 20.587], [7.116, 3.208, 22.542], [7.12, 8.458, 22.548], [3.621, 0.768, 22.596], [9.53, 7.515, 14.753], [2.231, 9.533, 13.72], [1.655, 3.003, 17.774], [3.62, 4.58, 21.072], [0.12, 9.83, 21.074], [3.496, 4.801, 18.988], [7.762, 1.79, 18.504], [0.121, 3.207, 22.541], [7.119, 0.768, 22.601], [1.871, 3.17, 20.587], [0.023, 3.487, 14.321], [10.3, 4.693, 18.991], [3.621, 6.018, 22.599], [4.651, 2.234, 14.411], [8.869, 8.42, 20.59], [5.372, 0.444, 20.782], [1.829, 8.548, 18.22], [10.303, 1.347, 9.974], [5.369, 5.694, 20.783], [1.662, 8.576, 16.24], [7.12, 9.83, 21.076], [0.393, 10.122, 18.825], [1.872, 7.165, 22.17], [0.75, 2.564, 15.94], [8.137, 3.958, 15.432], [8.864, 0.027, 17.966], [8.869, 0.444, 20.787], [5.205, 10.489, 17.136], [5.371, 1.915, 22.17], [7.474, 4.9, 18.82], [8.87, 1.916, 22.172], [5.37, 7.165, 22.172], [7.118, 6.019, 22.596], [6.193, 3.016, 16.915], [5.295, 8.921, 18.402], [9.663, 1.881, 16.935], [0.121, 0.768, 22.597], [1.871, 1.917, 22.17], [3.766, 7.532, 18.196], [8.239, 9.972, 16.214], [1.63, 4.996, 18.15], [7.119, 4.581, 21.072], [3.93, 1.956, 18.795], [0.121, 4.581, 21.071], [6.43, 7.571, 17.564], [5.825, 5.158, 13.842], [9.013, 8.345, 17.942], [9.135, 6.461, 18.679], [1.873, 5.695, 20.78], [8.005, 7.985, 16.121], [3.616, 8.459, 22.542], [8.869, 3.169, 20.588], [2.149, 1.314, 18.709], [2.18, 1.86, 14.466], [3.348, 0.147, 15.255], [6.428, 3.335, 14.405], [4.927, 5.704, 17.713], [1.935, 0.735, 16.771], [2.938, 5.656, 16.588], [6.52, 7.533, 14.843], [8.779, 6.01, 16.776], [3.319, 9.878, 18.957], [2.161, 9.656, 11.606]]}, "structure_after_r2SCAN": {"cell_angstrom": [10.5, 10.5, 28.0], "elements": "Si O O O O O O O O O Si Si O Si O O O O O Si O O Si Si Si O O Si O O O O O Si Si Si Si O O O Si O Si O O Si O Si O O O O O O O Si Si O O Si O Si Si O O Si O O O O O Si Hf Hf O Hf Hf O O O Hf O Hf O O O O O O O O O O O Hf Hf O O O O O O O O O O O Hf O O O Hf O Hf Hf O Hf O O Hf O Hf Hf O O Hf O O Hf O O Hf Hf O Hf O O O Hf O Hf O O Hf O Bi Sc Bi O O O O O Sc", "tags": "0100100000001111101000011001101000111101010101101010101100100110000111101112121222122222222111221122211212211212121112121222111221112121111212211111111111", "positions_angstrom": [[1.001, 0.464, 6.397], [0.844, 7.24, 18.292], [0.733, 9.462, 5.77], [10.414, 1.648, 6.055], [2.999, 4.474, 14.467], [9.079, 9.995, 8.734], [3.467, 5.588, 7.609], [7.79, 6.24, 5.409], [2.524, 7.428, 5.784], [0.857, 7.606, 7.722], [3.625, 1.691, 6.86], [9.263, 5.832, 5.991], [0.481, 4.868, 16.328], [0.327, 1.921, 11.359], [6.969, 2.051, 13.081], [8.057, 4.146, 12.327], [7.682, 6.67, 11.463], [1.061, 4.887, 7.958], [1.398, 6.486, 14.422], [0.24, 6.236, 8.351], [2.949, 3.075, 7.347], [9.174, 3.035, 8.088], [0.988, 7.881, 6.119], [8.536, 5.334, 11.363], [2.302, 4.109, 11.212], [4.939, 6.402, 5.46], [7.831, 2.153, 6.03], [2.878, 6.002, 14.873], [0.23, 6.52, 9.928], [4.55, 7.909, 7.541], [4.24, 10.121, 10.484], [6.599, 3.22, 8.088], [0.977, 0.293, 8.002], [2.572, 4.368, 8.221], [8.017, 2.516, 12.002], [0.054, 10.471, 9.268], [0.721, 6.556, 11.481], [7.254, 9.065, 10.589], [10.41, 6.859, 5.399], [5.544, 7.709, 12.389], [3.802, 6.824, 6.576], [7.647, 2.42, 10.377], [9.294, 2.764, 6.465], [8.36, 4.785, 9.826], [5.089, 1.95, 6.193], [6.51, 7.697, 11.112], [2.967, 4.074, 9.735], [7.906, 3.385, 9.065], [0.832, 3.457, 11.15], [3.947, 0.714, 8.094], [9.487, 1.882, 12.271], [9.305, 6.053, 7.616], [0.862, 9.447, 10.154], [6.349, 5.993, 7.57], [2.072, 5.66, 11.624], [5.575, 6.877, 13.825], [7.565, 9.588, 9.064], [6.233, 4.165, 5.634], [1.041, 7.954, 12.201], [6.339, 5.727, 5.964], [6.504, 0.295, 8.839], [4.922, 0.202, 9.225], [3.381, 3.081, 13.771], [2.498, 0.951, 5.949], [7.126, 8.416, 8.045], [6.422, 2.822, 6.501], [9.533, 4.225, 5.739], [9.925, 5.804, 12.169], [5.627, 7.18, 9.843], [3.352, 3.357, 12.175], [1.582, 1.045, 11.785], [5.906, 7.376, 8.276], [0.959, 8.414, 14.299], [8.298, 3.835, 17.356], [3.995, 7.024, 14.322], [8.982, 7.547, 22.0], [5.877, 1.882, 18.064], [1.978, 8.802, 20.415], [7.103, 10.358, 18.793], [1.981, 0.827, 20.61], [3.731, 10.214, 20.899], [5.48, 8.802, 20.417], [9.85, 5.427, 14.813], [0.234, 6.398, 22.423], [3.731, 3.591, 22.37], [8.981, 6.075, 20.614], [0.231, 8.837, 22.372], [5.479, 3.551, 20.414], [7.227, 3.59, 22.369], [7.23, 8.84, 22.375], [3.732, 1.151, 22.424], [9.574, 7.826, 14.586], [2.298, 9.735, 13.568], [1.807, 3.329, 17.599], [3.731, 4.962, 20.899], [0.231, 10.212, 20.902], [3.616, 5.169, 18.82], [7.889, 2.138, 18.348], [0.232, 3.589, 22.368], [7.23, 1.15, 22.428], [1.981, 3.552, 20.414], [0.116, 3.755, 14.176], [10.372, 5.025, 18.813], [3.732, 6.4, 22.426], [4.71, 2.465, 14.398], [8.98, 8.802, 20.417], [5.483, 0.826, 20.61], [1.933, 8.888, 18.07], [10.287, 1.405, 9.932], [5.48, 6.076, 20.61], [1.74, 8.876, 16.086], [7.23, 10.212, 20.904], [0.509, 10.462, 18.667], [1.982, 7.547, 21.997], [0.868, 2.853, 15.792], [8.272, 4.227, 15.338], [8.974, 0.353, 17.776], [8.98, 0.826, 20.614], [5.293, 10.837, 16.964], [5.482, 2.297, 21.997], [7.558, 5.25, 18.663], [8.981, 2.298, 21.999], [5.48, 7.547, 22.0], [7.229, 6.401, 22.424], [6.334, 3.327, 16.738], [5.402, 9.276, 18.247], [9.812, 2.152, 16.798], [0.232, 1.15, 22.424], [1.982, 2.299, 21.997], [3.879, 7.894, 17.992], [8.274, 10.304, 16.044], [1.723, 5.303, 18.004], [7.229, 4.963, 20.899], [4.057, 2.287, 18.632], [0.232, 4.963, 20.898], [6.549, 7.908, 17.457], [5.874, 5.299, 13.824], [9.134, 8.704, 17.756], [9.249, 6.827, 18.509], [1.984, 6.077, 20.607], [8.085, 8.307, 15.965], [3.727, 8.841, 22.369], [8.98, 3.552, 20.415], [2.276, 1.654, 18.554], [2.239, 2.044, 14.322], [3.432, 0.351, 15.13], [6.54, 3.496, 14.434], [5.019, 6.072, 17.512], [2.067, 1.018, 16.64], [2.965, 5.991, 16.479], [6.57, 7.7, 14.772], [8.872, 6.359, 16.625], [3.432, 10.226, 18.799], [2.244, 9.761, 11.511]]}, "run_times": ["melt and quench of 2 cells with the learned potential PET-MAD, 64 runs (154 atoms): 2,175 to 4,203 s each on 4 vCPUs (AMD EPYC, Intel Xeon).", "r²SCAN relaxation, 128 runs (154 atoms): 75 to 1,168 s each on 16 vCPUs (AMD EPYC, Intel Xeon).", "HSE06 single point, 4 runs (154 atoms): 345 to 671 s each on 16 vCPUs (AMD EPYC, Intel Xeon)."]}